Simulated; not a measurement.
{"formula": "Pd2Zn", "space_group": "Pnma", "property": "Bader charges", "method": {"name": "r²SCAN, with Bader's analysis of the density", "program": "our DFT code", "known_error": "In our tests on over 100 crystals, our DFT code's and VASP's mean charges of an element differed by 0.01 e in the median, and by about 0.3 e at most, in perchlorates, where our DFT code's match a calculation with all the electrons."}, "notes": ["A Bader charge is not an oxidation state: in a salt it's usually smaller, and in an alloy it also counts how the atoms share the space.", "Our own script averages the atoms' charges, and gives any maximum of the density on a bond between two like atoms of a non-metal or metalloid to those atoms.", "Electrons between the atoms, as in an electride, count as an atom's unless the density has a maximum there."], "caution": "The crystal's structure or ground state is in some doubt; see the notes after the results.", "values": {"mean_charges_e": {"Pd": -0.27, "Zn": 0.53}, "mean_basin_volumes_Å3": {"Pd": 16.0, "Zn": 10.9}}, "structure": {"cell": {"a": 5.349, "b": 4.151, "c": 7.742}, "sites": [["Pd", "4c", 0.0403, 0.25, 0.2233], ["Pd", "4c", 0.1717, 0.25, 0.5692], ["Zn", "4c", 0.1849, 0.25, 0.9006]], "relaxed_in": "r²SCAN", "starting_structure": "a calculated one from the Materials Project"}, "ground_state": {"method": "r²SCAN", "program": "our DFT code", "energy_above_hull_meV_per_atom": 0, "magnetic_order": "none"}, "notes_on_the_results": {"notes": ["The remaining notes are on the crystal's structure and ground state.", "Learned potentials relaxed some other structures of this formula and put them higher, and DFT didn't calculate them, so one may still be lower."]}, "run_times": {"this_property": ["Our DFT code, r²SCAN single point with Bader charges (12 atoms, 504 k-points): 26 s on 4 vCPUs (AMD EPYC)."]}}